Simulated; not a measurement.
{"formula": "PoO2", "space_group": "Fm-3m", "property": "point defect", "of": {"defect": "interstitial Li"}, "method": {"name": "HSE06 supercell at one k-point, with the atoms held where r²SCAN left them after a search in PBEsol, and corrected for its size", "program": "VASP 6.6.1, with our DFT code for the band gap and the permittivities, and pydefect 0.10.1 for the correction", "known_error": "This sort of defect wasn't checked systematically, but donors' levels deeper than 0.1 eV were 0.3 eV from measured ones on average, and anion vacancies' 0.5 eV."}, "notes": ["Only the nearest neighbours are listed, so longer bonds may be left out.", "A shallow level's depth isn't the hybrid's own, since the model takes its mass and permittivity from the study in r²SCAN. In such a compound of Po, HSE06's gap may be too wide as well as too narrow, and the levels' depths err with it.", "The remaining notes are on the crystal's structure and ground state.", "A real form can lie above another if it is made at high pressure or temperature. DFT can also misrank two forms, as r²SCAN puts rutile above anatase, and hcp Co above bcc.", "Nearly all the compounds of Po from which the hull is built are copies of like elements' compounds, so a missing competing phase is likelier than usual.", "Without spin–orbit coupling, the gap in r²SCAN of a compound of Pb, Bi or Po can be far wider than the real one, as it is in PbTe and Bi₂Te₃.", "With spin–orbit coupling a gap in r²SCAN is usually too narrow, so it needn't be nearer the real one than the gap without."], "caution": "Some of these results are doubtful; see the notes after them.", "values": {"host_band_gap_eV": 2.58, "stable_charges": [1, 0], "transition_levels": [{"charges": "+1/0", "above_valence_band_eV": 2.58, "below_conduction_band_eV": 0.0, "kind": "shallow donor"}]}, "structure": {"cell": {"a": 5.453}, "sites": [["Po", "4a", 0, 0, 0], ["O", "8c", 0.25, 0.25, 0.25]], "relaxed_in": "r²SCAN", "starting_structure": "a measured one from the Crystallography Open Database"}, "ground_state": {"method": "r²SCAN", "program": "our DFT code", "energy_above_hull_meV_per_atom": 73, "magnetic_order": "none"}, "notes_on_the_results": {"notes": ["Charges from +1 to −1 were calculated, in a supercell of 60 atoms whose images lie 10.2 Å apart. There, at one mean-value k-point, away from Γ, VASP relaxed four defect structures with PBEsol, and then, with r²SCAN, the best at each charge that the defect held. A relaxation stops, often at its first step in the second functional, once it is predicted to gain under 4 meV more in the first or 8 meV in the second, and that gain is counted. One that runs out of steps may have up to 50 meV left. The size correction (after Kumagai and Oba) uses a static permittivity of over 200.", "VASP then ran HSE06 on two of the defect's structures and on the perfect cell, with the atoms held. Those are the states that were stable in r²SCAN or might become so, and the hybrid hasn't tested any other charge. The valence-band top is the perfect cell's highest level, moved by r²SCAN's step from its k-point to the true top, and the gap of 2.6 eV is HSE06's by our DFT code. These values leave out spin–orbit coupling, which narrows the ground state's gap by 0.62 eV.", "As the Fermi level rises through the gap, the defect's charge goes from +1 to 0. (+1/0) is shallow: no deeper state of its electron was found, and a hydrogen-like model with a calculated band mass of 0.32 free-electron masses binds it by under 0.01 eV. No negative state was found to be stable in the gap.", "Counting from the valence-band top, the study from r²SCAN's energies, in the same gap, has (+1/0) shallow, under 0.01 eV from the conduction-band bottom by a hydrogen-like model.", "At a charge of +1, it has 5 O at 1.98 to 2.33 Å.", "In HSE06 some of the charge is in a band at a charge of 0, so that state is left out.", "These further numbers aren't settled. A state at a charge of 0 isn't counted, since some of the charge is in a band. If it is counted, then by HSE06's own states, at +1 and 0, (+1/0) lies 1.36 eV inside the conduction band. The energy of so spread an electron depends on the cell. At its one k-point, the perfect crystal's lowest empty level lies 0.23 eV above the conduction-band bottom, and the electron gains up to 0.16 eV by exchange with itself.", "The remaining notes are on the crystal's structure and ground state.", "Its volume ends 9% smaller than in the measured structure from which it began, which is beyond the usual error.", "The crystal lies 73 meV per atom above another structure of this formula, one built by analogy with a form of TeO₂, in space group Pbca."]}, "run_times": {"this_property": ["Our DFT code, r²SCAN single point (3 atoms, 6×6×6 k-mesh): 2 s on 4 vCPUs (AMD EPYC).", "Our DFT code, HSE06 single point with band energies (3 atoms, 6×6×6 k-mesh, bands at 2 k-points): 9 s on 16 vCPUs (AMD EPYC).", "Our DFT code, r²SCAN single point with band energies (3 atoms, 432 k-points, bands at 4 k-points): 2 s on 4 vCPUs (AMD EPYC).", "Our DFT code, r²SCAN DFPT Γ-point phonons, permittivity and Born charges with their ground state (3 atoms, 6×6×6 k-mesh, 6×6×6 k-mesh for the field's response in a reduced basis, 10×10×10 k-mesh for the sum of the electric susceptibility): 22 s on 4 vCPUs (Intel Xeon 6975P-C).", "Our DFT code, r²SCAN DFPT Γ-point phonons with their ground state (3 atoms, 1,024 k-points): 1.9 min on 4 vCPUs (AMD EPYC 7R43).", "pydefect, finite-size charge corrections, 5 runs: 2 to 3 s each on 4 vCPUs (AMD EPYC), summing to 12 s.", "Its runs, timed or not, include those on the perfect crystal, and the semilocal search for the defect's structures."]}}